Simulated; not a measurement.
{"fragment": "Ir(acac)(CO)2", "formula": "IrC7H7O4", "abbreviations": {"acac": "acetylacetonate, C5H7O2"}, "face": "IrSi(011)", "about": "Part of a network of reactions for the thermal atomic layer deposition of IrSi on itself. The slab was cut from the crystal at rev-vdW-DF2's lattice (a = 5.556, b = 3.295, c = 6.265 Å), and is 7.4 Å thick, with its lowest 50% of atoms held and Si outermost. In rev-vdW-DF2 it had the lowest surface energy, by only 1 to 3%, of 38 endings of 9 low-index faces that aren't polar, each in its smallest cell, at chemical potentials midway between those of the film's equilibria with its two neighbouring solids. In rev-vdW-DF2's tests of this slab with Cl, CO and an adatom, a finer k-mesh than the energies' moved an energy of adsorption by up to 0.03 eV (1.6%), and more held layers by 0.07 eV (4.1%), where the percentages are of those energies' mean size.", "method": "Plane-wave PAW DFT. rev-vdW-DF2 made the structures and vibrations, from starts that learned potentials proposed, and r²SCAN+rVV10, optB88-vdW and RPBE are single points on those structures. optB88-vdW is close kin to rev-vdW-DF2, so their agreement shows little, and RPBE has no dispersion, so it binds large fragments too weakly. A star marks what is adsorbed. Each fragment is alone in its cell on a clean face, where a film that grows is crowded and rough. Energies are electronic, with no zero-point energy unless they say so. The slab is Ir48Si48, with its lowest 48 atoms held, in a cell of 1.57 nm² by 25 Å, with a dipole correction. Its k-mesh is 2×2 shifted for structures and 2×2 shifted for energies, which are extrapolated from a Gaussian smearing of 0.2 eV. Each energy had a search for lower electronic states. rev-vdW-DF2's also tested for a magnet, and the other methods have spin only where it found one. Free molecules and solids were relaxed in rev-vdW-DF2 too, in cells and meshes of their own, and each method has one cutoff for them and the slab. Atoms count as bonded within 1.22 times the sum of their covalent radii plus 0.1 Å, and hollows of different stacking aren't told apart. Wavenumbers are with the slab held still, so by the reduced mass the stretch of a bond to one of its atoms is too low, by up to about half where that atom is much the lighter.", "search": "The learned potential PET-MAD relaxed 112 starts, which were made by bringing the free molecule down onto the face, and as that could put its centre on the slab, 72 more that were docked. It then tried 96 changes to the lowest. Another learned potential relaxed 144 more starts. DFT relaxed 4 of the proposed structures.", "known_errors": ["Against 9 binding energies of H, O and small molecules on Ru, Rh and Ir, derived from measurements, the mean absolute error was 0.33 eV (29% of the mean size) in rev-vdW-DF2, 0.49 (43%) in r²SCAN+rVV10, 0.33 (29%) in optB88-vdW and 0.29 (25%) in RPBE. In rev-vdW-DF2, all of them were too strong. RPBE's error is mostly that of NH₃ and two alkanes, which it binds too weakly or not at all. In rev-vdW-DF2, 7 differences between them of over 0.2 eV (0.61 on average) were 25% off, and 100% had the right sign. So rev-vdW-DF2 missed our pass mark (0.2 eV and 25%, with differences under 50% off and 85% right in sign). Trends between faces are barely tested. No measured case had a halogen, a precursor or a large ligand, or was on Mo or a compound.", "In all 26 whole reactions that were checked against tabulated enthalpies (of metal halides, carbonyls and RuO₄), all four methods put the way from the gaseous precursor to the film too far uphill, by a mean 1.6 to 1.9 eV a molecule (47% to 57% of the mean size). Their spread doesn't show this error, and how it's shared among the steps is unknown.", "A random 75 early fragments were searched again, about three times as hard and from another seed. In rev-vdW-DF2 that found a state over 0.1 eV lower (3% of a mean formation energy) in 6 of them, by at most 0.8 eV. The larger ones among them had had about 50 to 65 starts on PET-MAD, where later ones have 112."], "first_starts_that_became_something_else_on_PET-MAD": {"Ir(CO)2* + acac*": 2}, "adsorption_energy_eV": {"reaction": "Ir(acac)(CO)2(g) → Ir(acac)(CO)2*", "rev-vdW-DF2": -2.76, "r²SCAN+rVV10": -3.34, "optB88-vdW": -2.64, "RPBE": -0.68, "range": "2.66 eV, 113% of their mean size (0.70 eV without RPBE)", "signs": "agree"}, "formation_energy_eV": {"reaction": "Ir(solid) + 7 CH4(g) + 4 H2O(g) → Ir(acac)(CO)2* + 14.5 H2(g)", "rev-vdW-DF2": 6.98, "r²SCAN+rVV10": 7.66, "optB88-vdW": 6.67, "RPBE": 9.7, "range": "3.03 eV, 39% of their mean size (0.99 eV without RPBE)", "signs": "agree"}, "desorption": {"about": "Whole, by detailed balance with an ideal gas, assuming that every collision sticks with no barrier, on 15 sites a nm². It may react sooner. The adsorbate's atoms vibrate harmonically on a rigid slab, with imaginary modes and those under 50 cm⁻¹ raised to that, which understates the entropy of what is loosely bound.", "°C": [200, 300, 400], "rev-vdW-DF2_zero_point_change_on_adsorbing_eV": -0.04, "free_energy_of_adsorption_at_10_Pa_eV": {"rev-vdW-DF2": [-1.29, -0.98, -0.68], "r²SCAN+rVV10": [-1.87, -1.57, -1.26], "optB88-vdW": [-1.17, -0.86, -0.56]}, "log10_rate_constant_per_s": {"rev-vdW-DF2": [-10.1, -5.1, -1.5], "r²SCAN+rVV10": [-16.3, -10.2, -5.9], "optB88-vdW": [-8.8, -4.0, -0.6], "range": [7.5, 6.2, 5.3]}, "unbound_at_this_structure_or_too_weakly_bound_for_a_rate_in": ["RPBE"]}, "in_rev-vdW-DF2": {"bonded": "Ir to 2 Ir and 1 Si; O to 1 Si (×2); C to 1 Ir and 1 Si", "bonds_to_the_slab_Å": {"Ir1–Si(s)": [2.39], "Ir1–Ir(s)": [2.79, 2.83], "O7–Si(s)": [1.72], "C18–Ir(s)": [1.95], "C18–Si(s)": [2.43], "O19–Si(s)": [1.95]}, "own_bonds_Å": {"C2–C6": 1.49, "C6–O7": 1.34, "C6–C8": 1.38, "C8–C10": 1.44, "C10–C11": 1.49, "Ir1–O15": 2.13, "C10–O15": 1.26, "Ir1–C16": 1.84, "C16–O17": 1.16, "Ir1–C18": 2.01, "C18–O19": 1.26}, "bader_charge_e": -1.32, "bader_charges_e": {"Ir1": 0.26, "C2": 0.01, "C6": 0.63, "O7": -1.34, "C8": -0.04, "C10": 0.82, "C11": -0.01, "O15": -1.09, "C16": 0.94, "O17": -1.11, "C18": 0.57, "O19": -1.24}, "work_function_eV": {"clean": 4.95, "with_it": 4.53}, "d_band_centre_of_the_bonded_atoms_when_clean_eV": -2.11, "largest_move_of_a_slab_atom_Å": 0.25, "wavenumbers_cm-1": "36 56 62 72 81 93 100 112 117 125 130 161 173 178 206 262 294 364 384 439 450 465 477 495 503 522 529 607 636 706 786 921 926 987 999 1003 1010 1160 1235 1328 1335 1350 1392 1403 1405 1413 1427 1488 1570 1985 2881 2894 2974 2987 3047 3049 3105", "poses_and_their_eV_above_it_on_the_structures_mesh": [["Ir to 2 Ir and 1 Si; O to 1 Si (×2); C to 1 Ir and 1 Si", 0.0], ["Ir to 2 Ir and 1 Si; O to 1 Si (×3); C to 1 Ir and 1 Si", 0.09], ["Ir to 1 Ir and 2 Si; O to 1 Si; C to 1 Ir", 0.38]], "structure_Å": "Ir1 0.00 0.00 1.31; C2 3.62 -4.74 2.94; H3 3.24 -5.51 3.62; H4 3.93 -5.20 1.99; H5 4.53 -4.28 3.37; C6 2.61 -3.68 2.66; O7 3.07 -2.68 1.89; C8 1.31 -3.75 3.11; H9 1.02 -4.64 3.67; C10 0.33 -2.74 2.88; C11 -1.13 -3.01 3.06; H12 -1.31 -3.92 3.64; H13 -1.58 -3.14 2.05; H14 -1.62 -2.14 3.52; O15 0.74 -1.61 2.50; C16 -0.73 0.97 2.70; O17 -1.12 1.63 3.57; C18 1.94 0.50 1.13; O19 2.93 1.07 1.67; Ir(s) 0.01 1.73 -0.93; Ir(s) 1.97 -0.29 -0.65; Si(s) -1.95 0.62 0.08; Si(s) 2.87 -2.48 0.20; Si(s) 4.09 0.96 0.12"}, "run_times": ["a search for a fragment's poses with the learned potential PET-MAD (115 atoms): 2,144 s on 16 vCPUs (AMD EPYC).", "relaxations with a learned potential, and not DFT (115 atoms): 43 s on one shared H100.", "rev-vdW-DF2 relaxation of a slab, 5 runs (96 to 115 atoms): 55 to 451 s each on 16 vCPUs (AMD EPYC, Intel Xeon).", "rev-vdW-DF2 single point on a slab, with a search for lower electronic states, 4 runs (96 to 115 atoms): 29 to 286 s each on 16 vCPUs (AMD EPYC).", "r²SCAN+rVV10 single point on a slab, with a search for lower electronic states, 2 runs (96 to 115 atoms): 116 to 154 s each on 16 vCPUs (AMD EPYC).", "optB88-vdW single point on a slab, with a search for lower electronic states, 2 runs (96 to 115 atoms): 31 to 118 s each on 16 vCPUs (AMD EPYC, Intel Xeon).", "RPBE single point on a slab, with a search for lower electronic states, 2 runs (96 to 115 atoms): 21 to 36 s each on 16 vCPUs (AMD EPYC).", "rev-vdW-DF2 force constants of an adsorbate by finite differences in the DFT code, 4 runs (115 atoms): 653 to 1,222 s each on 16 vCPUs (AMD EPYC, Intel Xeon)."]}